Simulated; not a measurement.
{"formula": "ZnTe", "space_group": "F-43m", "property": "the elastic constants, and the bulk, shear and Young's moduli", "method": {"name": "small strains, starting from the crystal as relaxed in LAK", "program": "VASP 6.6.1", "run_in": "LAK", "as_run": ["VASP strained the relaxed crystal, in LAK."], "in_general": "The cell is strained slightly along each independent direction, its atoms are relaxed, and the elastic constants are read from the stresses, in the ground state's own method and magnetic order. The moduli are Hill's means for a dense polycrystal at 0 K. They say how a perfect crystal gives at first, and nothing of when it yields or breaks. Our DFT code, VASP or ABINIT gives the forces and stresses, and our own scripts fit the constants to them. Outside our DFT code they also relax the atoms, and they correct VASP's stress for its cutoff."}, "notes": ["VASP strained the relaxed crystal, in LAK."], "values": {"bulk_modulus_in_GPa": 46, "shear_modulus_in_GPa": 25, "Young's_modulus_in_GPa": 63}, "structure": {"cell": {"a": 6.223}, "sites": [["Zn", "4a", 0, 0, 0], ["Te", "4c", 0.25, 0.25, 0.25]], "relaxed_in": "LAK", "starting_structure": "a measured one from the Crystallography Open Database"}, "notes_on_the_results": {"notes": ["Elastic constants in GPa (atoms relaxed under strains of about 1%): C₁₁ = 66.9, C₁₂ = 35.7, C₄₄ = 33.7.", "A polycrystal, by Hill's mean: bulk modulus 46.1 GPa, shear modulus 24.7 GPa, Young's modulus 62.9 GPa, Poisson's ratio 0.27."]}, "run_times": {"this_calculation": ["The learned potential PET-OMat, finite-difference Hessian to precondition DFT's relaxation, 2 runs (2 atoms): 7 s each on 4 vCPUs (AMD EPYC).", "VASP, LAK relaxation in a fixed cell for the elastic constants, 2 runs (2 atoms, 7×7×7 k-mesh, 3 steps): 74 to 79 s each on 4 vCPUs (AMD EPYC).", "Together these used 11 vCPU-minutes."]}}